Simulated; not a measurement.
{"material": "amorphous SiO₂/largely crystalline HfO₂ with an oxide layer of 75% Nb and 25% B", "family": "dipole layers between amorphous silica and largely crystalline hafnia", "design": {"dopant": "Nb", "codopant": "B", "share": 25}, "added_cations_1e14_per_cm2": {"B": 1.81, "Nb": 5.44}, "method": "Learned potentials made this structure. NEP89 quenched the two films, and PET-MAD relaxed them, and then, with every mass set to 25 u, melted the middle of the stack at 5000 K, held it at 3200 K for 4.5 ps, cooled it to 1400 K in 9 ps and then to 100 K, and relaxed it. r²SCAN at 500 eV (PAW, Γ point, dipole correction) then relaxed it for up to 12 steps, towards 0.12 eV/Å. Atoms tagged 0 stayed where the potentials put them, and those tagged 2 moved as one body. The undoped stacks' and crystalline oxides' values were calculated beforehand in the DFT code, with the same PAW files. A threshold shift is the vacuum step of a blank, which is the same stack with a layer of HfO₂, less this stack's.", "check_against_measurements": "This method missed its check: for six elements, differences between mean shifts were 0.32 V off, where 0.25 was allowed and predicting no change gives 0.44. That supports a large change's direction, and not its size. The other quantities are unchecked. No measured shift was compared for B. No measured shift was compared for Nb.", "limits": "There is no silicon channel, gate metal or fixed charge, and the layer was put at the interface by hand. The potentials have no explicit long-range electrostatics. PET-MAD's energies favour large dipoles more than r²SCAN's do, so it probably exaggerates differences between layers. The slab's free faces can set its gap. The melt's height is fixed by an assumed volume for each oxide, which the added thickness mostly repeats.", "note": "This is one small glass. Its step scatters from glass to glass by 0.6 to 1.2 V, depending on the layer, so only the mean of many is a prediction. A state's shares are as the DFT code divides it among the atoms, and another division would give other shares.", "zero_of_the_shifts": "The blank only adds HfO₂ to HfO₂, which should shift nothing, yet its vacuum step lies 0.26 ± 0.05 V from that of the stack with no layer, for an unknown cause. So the zero of these shifts is unsure by about that much, and those from the blank were mostly more negative than the measured ones. This layer's mean shift is negative from the blank and positive from the stack with no layer, so the calculation doesn't show which way it moves a threshold.", "threshold_shift_of_all_cells_V": {"mean": -0.247, "standard_error": 0.063, "cells": 122, "mean_from_the_stack_with_no_layer": 0.011}, "r2SCAN": {"vacuum_step_hafnia_less_silica_eV": -0.637, "slab_gap_eV": 3.326, "highest_filled_state_shares": {"O": 0.95, "Si": 0.0, "Hf": 0.04, "Nb": 0.0, "B": 0.0}, "lowest_empty_state_shares": {"O": 0.31, "Si": 0.0, "Hf": 0.04, "Nb": 0.64, "B": 0.0}, "threshold_shift_V": -0.534, "largest_force_left_eV_per_angstrom": 0.061, "dopants": {"B": {"effective_coordination_number": 3.5, "oxygen_bond_angstrom": 1.428, "share_of_its_oxygens_on_Si": 0.0, "share_of_its_oxygens_on_Hf": 0.57}, "Nb": {"effective_coordination_number": 4.71, "oxygen_bond_angstrom": 1.917, "share_of_its_oxygens_on_Si": 0.0, "share_of_its_oxygens_on_Hf": 0.77}}, "Si_O_Si_bridges": 48, "oxygens_on_one_Si": 0, "O_O_bonds": 0}, "structure_from_the_learned_potentials": {"cell_angstrom": [10.5, 10.5, 29.0], "elements": "O O O O O Si Si O O O O O O O Si O O Si O O O Si Si Si Si O O Si O O O Si O Si O O O O O O O Si O O O Si O Si O O Si Si O O Si O Si O O Si Si O O O Si O Si O O Si O Si Hf Hf Hf Hf Hf O O O O Hf O O Hf O Hf Hf Hf O O O O Hf O Hf O O O O O O O O O O O O O O O Hf Hf O Hf O Hf O O O Hf O Hf O O O O Hf O Hf O Hf Hf Hf O O O O O O O O O Hf O O Nb Nb Nb O B Nb O O O Nb Nb O O O O O O O O B O O O O", "tags": "11101111001111100001111010001011000001101101100001000001001011000110000121212121212221212211122211122221221121121221221211112211111121221221221111111111111111111111111111", "positions_angstrom": [[2.897, 8.614, 12.354], [2.36, 7.498, 10.052], [2.164, 4.606, 9.766], [6.349, 4.383, 5.492], [7.07, 8.961, 9.073], [3.1, 7.247, 11.474], [1.83, 4.528, 11.35], [4.698, 7.089, 11.23], [3.03, 7.819, 5.844], [0.044, 4.913, 8.222], [10.368, 0.304, 9.655], [7.999, 3.361, 11.973], [8.598, 9.947, 11.351], [6.286, 5.088, 11.227], [2.422, 10.06, 11.741], [4.617, 9.996, 6.013], [5.6, 1.878, 5.498], [1.66, 4.864, 8.279], [2.139, 3.711, 7.246], [2.377, 5.9, 12.055], [0.889, 10.001, 17.174], [6.508, 3.506, 11.202], [2.457, 8.813, 9.117], [7.954, 4.515, 5.756], [6.135, 6.586, 10.685], [3.749, 8.804, 8.193], [10.024, 2.492, 7.178], [2.183, 3.877, 5.626], [6.512, 2.893, 9.698], [4.959, 3.397, 7.572], [8.837, 6.342, 16.715], [9.516, 3.229, 11.223], [3.728, 3.622, 5.196], [8.817, 10.15, 5.892], [9.662, 0.844, 5.161], [1.021, 2.878, 5.03], [1.15, 9.013, 8.191], [5.322, 2.74, 12.008], [6.268, 6.521, 9.061], [2.187, 6.271, 7.684], [0.213, 4.284, 11.568], [3.861, 2.208, 11.469], [5.723, 0.973, 7.971], [9.5, 8.36, 9.583], [2.6, 10.054, 10.131], [6.803, 7.678, 8.043], [1.872, 5.429, 5.217], [10.202, 9.527, 8.675], [5.679, 7.827, 6.874], [3.371, 0.814, 12.162], [5.149, 3.364, 5.944], [10.038, 2.383, 5.55], [9.385, 9.998, 7.394], [8.171, 4.303, 7.372], [5.798, 0.552, 6.389], [4.064, 2.105, 9.832], [9.48, 3.697, 8.12], [8.848, 3.365, 5.01], [9.966, 1.786, 11.724], [4.233, 8.568, 6.679], [8.099, 8.731, 10.353], [9.199, 3.241, 9.641], [7.244, 10.468, 6.009], [8.555, 5.945, 5.24], [9.135, 7.288, 5.959], [2.703, 3.275, 11.87], [5.287, 2.329, 8.765], [8.223, 7.359, 7.318], [0.26, 7.228, 6.137], [1.817, 6.752, 6.172], [8.934, 8.699, 5.158], [10.04, 0.261, 11.244], [1.002, 1.332, 23.554], [5.43, 4.935, 19.776], [3.597, 3.083, 22.469], [0.104, 8.358, 19.845], [8.845, 6.582, 22.446], [6.284, 3.055, 19.901], [2.48, 4.831, 22.173], [6.338, 1.87, 14.615], [7.725, 4.833, 22.161], [7.85, 3.045, 14.439], [4.968, 3.087, 23.942], [7.41, 10.077, 23.979], [6.262, 1.331, 23.565], [9.152, 10.131, 20.325], [3.598, 6.584, 22.466], [7.961, 3.075, 18.586], [8.843, 10.082, 22.445], [2.154, 3.08, 23.99], [3.54, 1.512, 15.609], [1.181, 6.629, 20.138], [9.053, 1.375, 14.314], [6.262, 4.832, 23.562], [10.212, 3.082, 23.921], [1.006, 4.83, 23.556], [1.967, 6.814, 15.203], [1.882, 2.026, 18.662], [3.926, 8.161, 18.344], [5.007, 1.339, 21.983], [5.007, 8.333, 21.982], [7.411, 6.582, 23.976], [2.152, 6.583, 23.982], [4.039, 10.099, 20.417], [7.726, 8.332, 22.158], [10.254, 1.336, 21.964], [0.224, 9.25, 14.85], [9.077, 3.198, 20.343], [10.255, 8.336, 21.966], [1.22, 7.48, 17.761], [4.234, 0.756, 18.01], [6.264, 8.33, 23.56], [7.893, 6.8, 18.559], [7.41, 3.084, 23.978], [1.006, 8.333, 23.553], [7.069, 4.941, 18.392], [3.595, 10.086, 22.465], [4.966, 10.086, 23.937], [0.701, 1.686, 16.006], [2.151, 10.083, 23.986], [2.372, 0.922, 17.041], [9.145, 6.477, 20.145], [5.144, 1.266, 19.731], [6.533, 10.127, 19.875], [10.213, 6.584, 23.92], [4.966, 6.584, 23.942], [9.305, 1.35, 18.554], [5.209, 8.472, 19.912], [3.904, 6.565, 20.378], [2.715, 6.413, 18.77], [2.037, 4.49, 18.969], [0.15, 4.759, 19.954], [8.843, 3.083, 22.446], [0.282, 1.248, 19.96], [2.479, 1.335, 22.171], [10.254, 4.831, 21.968], [6.363, 4.584, 14.789], [2.481, 8.336, 22.172], [5.005, 4.837, 21.983], [1.183, 9.987, 19.92], [10.21, 10.088, 23.919], [7.726, 1.332, 22.167], [5.791, 9.89, 15.857], [5.385, 1.386, 16.23], [6.799, 1.312, 18.083], [8.346, 3.246, 16.427], [1.45, 8.46, 16.11], [8.098, 10.281, 18.598], [9.684, 4.784, 16.238], [5.352, 6.918, 15.901], [2.308, 3.142, 19.553], [5.088, 4.889, 16.054], [9.079, 8.524, 18.482], [1.117, 4.813, 16.082], [3.152, 9.242, 16.079], [5.005, 8.508, 16.702], [9.956, 0.391, 15.586], [9.323, 4.528, 14.447], [3.667, 3.015, 20.123], [0.821, 10.172, 12.061], [3.361, 4.888, 15.288], [1.216, 3.049, 20.557], [8.53, 10.312, 16.68], [9.764, 4.292, 18.213], [5.337, 3.306, 16.948], [2.128, 5.483, 15.482], [4.417, 5.438, 18.064], [6.41, 6.734, 20.033], [6.508, 8.396, 18.042], [7.357, 7.559, 11.21]]}, "structure_after_r2SCAN": {"cell_angstrom": [10.5, 10.5, 29.0], "elements": "O O O O O Si Si O O O O O O O Si O O Si O O O Si Si Si Si O O Si O O O Si O Si O O O O O O O Si O O O Si O Si O O Si Si O O Si O Si O O Si Si O O O Si O Si O O Si O Si Hf Hf Hf Hf Hf O O O O Hf O O Hf O Hf Hf Hf O O O O Hf O Hf O O O O O O O O O O O O O O O Hf Hf O Hf O Hf O O O Hf O Hf O O O O Hf O Hf O Hf Hf Hf O O O O O O O O O Hf O O Nb Nb Nb O B Nb O O O Nb Nb O O O O O O O O B O O O O", "tags": "11101111001111100001111010001011000001101101100001000001001011000110000121212121212221212211122211122221221121121221221211112211111121221221221111111111111111111111111111", "positions_angstrom": [[2.944, 8.58, 12.336], [2.36, 7.488, 10.04], [2.19, 4.59, 9.75], [6.349, 4.383, 5.492], [7.066, 8.952, 9.075], [3.116, 7.216, 11.449], [1.831, 4.508, 11.327], [4.706, 7.032, 11.188], [3.03, 7.819, 5.844], [0.044, 4.913, 8.222], [10.373, 0.282, 9.683], [7.998, 3.224, 11.915], [8.596, 9.92, 11.344], [6.348, 5.064, 11.248], [2.451, 10.027, 11.745], [4.617, 9.996, 6.013], [5.6, 1.878, 5.498], [1.66, 4.864, 8.279], [2.139, 3.711, 7.246], [2.376, 5.879, 12.023], [1.196, 9.018, 16.874], [6.506, 3.475, 11.215], [2.456, 8.808, 9.117], [7.954, 4.515, 5.756], [6.158, 6.548, 10.676], [3.749, 8.804, 8.193], [10.024, 2.492, 7.178], [2.183, 3.877, 5.626], [6.486, 2.898, 9.696], [4.959, 3.397, 7.572], [9.276, 5.386, 16.383], [9.524, 3.192, 11.205], [3.728, 3.622, 5.196], [8.817, 10.15, 5.892], [9.662, 0.844, 5.161], [1.021, 2.878, 5.03], [1.15, 9.013, 8.191], [5.307, 2.723, 12.011], [6.285, 6.503, 9.051], [2.187, 6.271, 7.684], [0.216, 4.263, 11.506], [3.853, 2.188, 11.464], [5.723, 0.973, 7.971], [9.501, 8.346, 9.57], [2.61, 10.039, 10.134], [6.803, 7.678, 8.043], [1.872, 5.429, 5.217], [10.202, 9.527, 8.675], [5.679, 7.827, 6.874], [3.376, 0.795, 12.154], [5.149, 3.364, 5.944], [10.038, 2.383, 5.55], [9.385, 9.998, 7.394], [8.171, 4.303, 7.372], [5.798, 0.552, 6.389], [4.05, 2.089, 9.825], [9.48, 3.697, 8.12], [8.848, 3.365, 5.01], [9.964, 1.751, 11.754], [4.233, 8.568, 6.679], [8.103, 8.707, 10.35], [9.216, 3.189, 9.622], [7.244, 10.468, 6.009], [8.555, 5.945, 5.24], [9.135, 7.288, 5.959], [2.688, 3.25, 11.855], [5.274, 2.327, 8.767], [8.223, 7.359, 7.318], [0.26, 7.228, 6.137], [1.817, 6.752, 6.172], [8.934, 8.699, 5.158], [10.048, 0.214, 11.28], [1.502, 0.333, 23.215], [5.9, 3.925, 19.459], [4.096, 2.084, 22.13], [0.578, 7.354, 19.494], [9.344, 5.583, 22.107], [6.76, 2.054, 19.588], [2.98, 3.832, 21.835], [6.694, 0.974, 14.242], [8.225, 3.834, 21.822], [8.235, 2.118, 14.143], [5.467, 2.088, 23.604], [7.909, 9.078, 23.64], [6.761, 0.332, 23.226], [9.656, 9.165, 19.978], [4.097, 5.585, 22.128], [8.422, 2.085, 18.277], [9.342, 9.083, 22.106], [2.653, 2.081, 23.651], [3.952, 0.489, 15.261], [1.676, 5.624, 19.859], [9.386, 0.383, 14.013], [6.761, 3.833, 23.224], [10.711, 2.083, 23.582], [1.506, 3.831, 23.217], [2.38, 5.812, 15.04], [2.346, 1.026, 18.295], [4.317, 7.168, 18.03], [5.506, 0.34, 21.645], [5.507, 7.334, 21.643], [7.91, 5.584, 23.638], [2.652, 5.584, 23.644], [4.546, 9.097, 20.072], [8.226, 7.333, 21.819], [10.753, 0.337, 21.625], [0.606, 8.229, 14.53], [9.566, 2.206, 20.006], [10.754, 7.337, 21.627], [1.597, 6.546, 17.547], [4.68, -0.274, 17.659], [6.763, 7.331, 23.222], [8.339, 5.792, 18.242], [7.909, 2.084, 23.64], [1.505, 7.334, 23.215], [7.5, 3.935, 18.049], [4.094, 9.086, 22.127], [5.465, 9.086, 23.599], [1.15, 0.642, 15.583], [2.651, 9.084, 23.648], [2.799, -0.12, 16.689], [9.64, 5.479, 19.801], [5.613, 0.256, 19.365], [7.013, 9.082, 19.474], [10.712, 5.584, 23.581], [5.466, 5.585, 23.603], [9.776, 0.379, 18.211], [5.66, 7.444, 19.563], [4.386, 5.543, 20.033], [3.152, 5.43, 18.461], [2.506, 3.493, 18.607], [0.629, 3.762, 19.624], [9.343, 2.084, 22.107], [0.771, 0.241, 19.625], [2.978, 0.336, 21.832], [10.754, 3.832, 21.629], [6.837, 3.68, 14.648], [2.981, 7.337, 21.834], [5.504, 3.838, 21.644], [1.674, 8.98, 19.598], [10.71, 9.089, 23.581], [8.225, 0.333, 21.829], [6.142, 8.876, 15.462], [5.796, 0.375, 15.866], [7.25, 0.34, 17.753], [8.787, 2.253, 16.108], [1.798, 7.482, 15.85], [8.585, 9.316, 18.258], [10.09, 3.812, 15.92], [5.54, 5.959, 15.47], [2.778, 2.14, 19.193], [5.455, 3.889, 15.809], [9.475, 7.53, 18.186], [1.509, 3.767, 15.761], [3.479, 8.298, 15.834], [5.393, 7.506, 16.368], [10.356, -0.612, 15.224], [9.735, 3.574, 14.124], [4.144, 2.015, 19.747], [0.844, 10.11, 12.063], [3.75, 3.848, 14.974], [1.708, 2.047, 20.212], [8.928, 9.316, 16.349], [10.196, 3.342, 17.888], [5.671, 2.27, 16.64], [2.54, 4.457, 15.217], [4.892, 4.477, 17.73], [6.894, 5.721, 19.733], [6.881, 7.276, 17.66], [7.373, 7.526, 11.197]]}, "run_times": ["melt and quench of 2 cells with the learned potential PET-MAD, 64 runs (170 atoms): 2,084 to 5,626 s each on 4 vCPUs (AMD EPYC, Intel Xeon).", "r²SCAN relaxation, 126 runs (170 atoms): 123 to 1,141 s each on 16 vCPUs (AMD EPYC, Intel Xeon).", "HSE06 single point, 4 runs (170 atoms): 560 to 1,243 s each on 16 vCPUs (Intel Xeon)."]}